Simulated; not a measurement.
{"formula": "Sr2Pd2Al", "space_group": "Fdd2", "property": "surface energy and work function", "of": {"face": "(1 0 0)", "terminations": ["half a plane of Al, with Sr at 0.85 Å beneath it as cut", "half a plane of Al, with Sr at 0.85 Å beneath it as cut"]}, "method": {"name": "r²SCAN on a slab", "program": "dft", "known_error": "In our r²SCAN tests, work functions were 0.2 eV too low on average and up to 0.7 (37 faces of 16 crystals), and five elements' mean surface energies within 21% of measurement; compounds' are untested."}, "notes": ["The surface stress is rough: in our test on one face of a metal, it went from 0.8 to 1.9 N/m with the mesh and the thickness.", "The cut leaves half of one plane on each side, and a face that ends in a whole plane can have very different values.", "The slab's two sides end in the same planes, but their atoms may lie differently, so its energy and stress are their means, and any pair of numbers has one for each.", "The slab is bare and stoichiometric. A learned potential (PET-OMat) chose its cut and starting positions, from which r²SCAN relaxed it, with its middle held. A reconstruction may have been missed, and no other thickness was tried."], "structure": {"cell": {"a": 10.397, "b": 15.699, "c": 6.044}, "sites": [["Sr", "16b", 0.082, 0.2008, 0], ["Pd", "16b", 0.0899, 0.1284, 0.4914], ["Al", "8a", 0, 0, 0.2781]], "relaxed_in": "r²SCAN", "starting_structure": "a measured one from the Crystallography Open Database", "slab": {"atoms": 60, "thickness_A": 15.6, "surface_cell": {"a": 8.41, "b": 11.99, "gamma": 109.8}}}, "values": {"mean_surface_energy_J_per_m2": 0.84, "work_function_eV": [2.87, 2.88], "mean_tensile_surface_stress_averaged_over_directions_N_per_m": 0.9, "outer_atoms_move_out_from_slab_middle_A": [{"Al": -0.33}, {"Al": -0.33}]}, "ground_state": {"method": "r²SCAN", "program": "dft", "energy_above_hull_meV_per_atom": 0, "magnetic_order": "none"}, "notes_on_the_results": {"notes": ["The cut breaks 12.6 Sr–Al (3.43 to 3.72 Å), 12.6 Sr–Pd (3.16 to 3.34 Å), 10.5 Sr–Sr (3.80 to 3.83 Å), 4.2 Pd–Al (2.54 to 2.57 Å) and 4.2 Pd–Pd (3.01 Å) bonds per nm², for the two new faces together.", "Another cut of this face gives 0.85 J/m², as the mean of its two sides.", "Another cut of this face gives 0.85 J/m²."]}, "run_times": {"this_property": ["The learned potential PET-OMat, first guess at the structure, which DFT may not use (10 atoms): 7 s on 4 vCPUs (Intel Xeon).", "The learned potential PET-OMat, screening and relaxations of candidate slabs, 3 runs (at most 112 atoms): from 40 s (1 face) to 6.3 min (13 faces) on 16 vCPUs (AMD EPYC), summing to 8.2 min.", "r²SCAN relaxation in a fixed cell, 7 runs (cell with vacuum): from 69 s (30 atoms, 30 k-points, 5 steps) to 4.8 min (60 atoms, 16 k-points, 5 steps) on 16 vCPUs (Intel Xeon), summing to 18 min.", "r²SCAN single point, 14 runs: from 18 s (10 atoms, 9×9×9 k-mesh) to 4.2 min (60 atoms, 35 k-points, cell with vacuum) on 16 vCPUs (Intel Xeon), summing to 26 min.", "Together these used 14 vCPU-hours.", "These runs were for 7 cuts of its faces together."]}}